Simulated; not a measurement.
{"formula": "Sc2RuSi2", "space_group": "C2/m", "property": "relaxed structure and formation energy", "method": {"name": "r²SCAN", "program": "dft", "known_error": "On alloys and other crystals with few anions or none in our tests, it missed measured formation enthalpies by 0.05 eV per atom and volumes by 1.5% on average."}, "notes": ["A learned potential took the relaxation's first steps, and DFT finished it. No distortion of lower symmetry was looked for, except any that an order of spins or orbitals brings, so the crystal may be unstable against one.", "The hull is built from a list of measured and predicted phases of these elements, in the same method. Most of those were relaxed by a learned potential and then loosely by DFT, which in a few left the potential's cell as it was.", "In our tests the cohesive energies of 22 transition metals missed by 0.4 eV per atom on average, and a compound carries its elements' errors in proportion.", "The states at the Fermi level are averaged over about 0.1 eV.", "A label such as Sc1 counts that element's sites, in the structure's order.", "The formation energy is relative to hcp Sc (ferromagnetic in r²SCAN, unlike the real metal; the moments lower it by about 40 meV per atom), hcp Ru and diamond Si.", "Our list of phases has no other structure of this formula, so none was compared."], "values": {"formation_energy_eV_per_atom": -0.933, "energy_above_hull_meV_per_atom": 2, "cohesive_energy_eV_per_atom": 5.67, "band_gap_eV": 0.0, "states_at_fermi_level_per_eV_per_atom": 0.55, "unenhanced_sommerfeld_coefficient_mJ_per_K2_per_mol_of_atoms": 1.31, "density_g_per_cm3": 4.79, "volume_Å3_per_atom": 17.15, "magnetic_order": "none", "dimensions_of_bonding": 3, "is_polar": false, "nearest_neighbours_Å": {"Ru–Si": 2.34, "Si–Si": 2.43, "Sc–Si": 2.76}, "neighbours": {"Sc1": "6 Si (2 at 2.77, 2 at 2.88 and 2 at 2.92 Å), 4 Ru (1 at 2.91, 1 at 2.92 and 2 at 2.98 Å) and 5 Sc at 3.30 to 3.62 Å [1 more Si at 3.30 Å]", "Sc2": "6 Si at 2.76 to 3.02 Å, 2 Ru at 3.08 Å and 7 Sc at 3.25 to 3.62 Å", "Ru": "4 Si (2 at 2.34, 1 at 2.40 and 1 at 2.46 Å), 6 Sc at 2.91 to 3.08 Å and 2 Ru at 3.06 Å", "Si1": "3 Ru (2 at 2.34 and 1 at 2.40 Å), 1 Si at 2.49 Å and 5 Sc (1 at 2.76, 2 at 2.88 and 2 at 2.92 Å)", "Si2": "1 Si at 2.43 Å, 1 Ru at 2.46 Å (Si–Si–Ru 115°) and 7 Sc at 2.77 to 3.02 Å"}, "lowest_mixture_of_other_formulas": [{"formula": "Sc3RuSi3", "space_group": "Pnma", "share_of_atoms": 0.7, "formation_energy_eV_per_atom": -0.921, "structure_is_from": "the Materials Project"}, {"formula": "ScRuSi", "space_group": "P-62m", "share_of_atoms": 0.3, "formation_energy_eV_per_atom": -0.969, "structure_is_from": "the Materials Project"}], "energy_above_that_mixture_meV_per_atom": 2}, "structure": {"cell": {"a": 10.064, "b": 4.072, "c": 9.494, "beta": 118.14}, "sites": [["Sc", "4i", 0.0038, 0, 0.1759], ["Sc", "4i", 0.1824, 0, 0.608], ["Ru", "4i", 0.27, 0, 0.1289], ["Si", "4i", 0.36, 0, 0.9358], ["Si", "4i", 0.4888, 0, 0.622]], "relaxed_in": "r²SCAN", "before_relaxation": {"source": "a calculated one from the Materials Project", "space_group": "C2/m", "cell": {"a": 10.069, "b": 4.079, "c": 9.499, "beta": 118.14}, "sites": [["Sc", "4i", 0.0039, 0, 0.1761], ["Sc", "4i", 0.1824, 0, 0.6079], ["Ru", "4i", 0.2698, 0, 0.129], ["Si", "4i", 0.3601, 0, 0.936], ["Si", "4i", 0.489, 0, 0.6219]]}}, "notes_on_the_results": {"notes": ["The relaxed crystal is itself among the listed phases, one from the Materials Project, and the Materials Project or the COD lists a sample in its space group.", "No lower state came from starting with parallel or opposed spins."]}, "run_times": {"relaxation_and_ground_state": ["r²SCAN single point, 5 runs (10 atoms): from 7 s (225 k-points, light settings) to 38 s (64 k-points, spin-polarised) on 4 vCPUs, summing to 99 s.", "r²SCAN single point, 9 runs: from 5 s (10 atoms, 540 k-points) to 50 s (20 atoms, 120 k-points, spin-polarised, light settings) on 16 vCPUs, summing to 3.8 min.", "r²SCAN relaxation (10 atoms, 240 k-points, 7 steps): 37 s on 16 vCPUs (Intel Xeon).", "r²SCAN single point with band energies (10 atoms, 288 k-points, bands at 348 k-points): 8 s on 16 vCPUs (AMD EPYC).", "Together these used 79 vCPU-minutes."]}}